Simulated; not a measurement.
{"formula": "CdZn7Se8", "space_group": "F-43m", "property": "point defect", "of": {"defect": "In on Cd's site"}, "method": {"name": "HSE06 supercell at one k-point, with the atoms held where r²SCAN left them after a search in PBEsol, and corrected for its size", "program": "VASP 6.6.1, with our DFT code for the band gap and the permittivities, and pydefect 0.10.1 for the correction", "known_error": "Twenty donors' levels were 0.13 eV from measured ones on average, but the eight deeper than 0.1 eV were 0.3 off and the worst 1.2."}, "notes": ["Charges from +1 to −1 were calculated, in a supercell of 64 atoms whose images lie 11.5 Å apart. There, at one mean-value k-point, away from Γ, VASP relaxed ten defect structures with PBEsol, and then, with r²SCAN, the best at each charge that the defect held. A relaxation stops, often at its first step in the second functional, once it is predicted to gain under 4 meV more in the first or 8 meV in the second, and that gain is counted. One that runs out of steps may have up to 50 meV left. The size correction (after Kumagai and Oba) uses a static permittivity of 9.6.", "A DX centre isn't ruled out, since the search has missed that deep state of charge −1 in other such donors. Only the nearest neighbours are listed, so longer bonds may be left out.", "A shallow level's depth isn't the hybrid's own, since the model takes its mass and permittivity from the study in r²SCAN.", "The remaining notes are on the crystal's structure and ground state.", "The gap in r²SCAN is typically 20 to 30% too narrow, by our tests."], "values": {"host_band_gap_eV": 2.21, "stable_charges": [1, 0], "further_charges_may_be_stable": true, "transition_levels": [{"charges": "+1/0", "above_valence_band_eV": 2.19, "below_conduction_band_eV": 0.02, "kind": "shallow donor"}]}, "structure": {"cell": {"a": 11.452}, "sites": [["Cd", "4a", 0, 0, 0], ["Zn", "4b", 0.5, 0.5, 0.5], ["Zn", "24g", 0.0007, 0.25, 0.25], ["Se", "16e", 0.3749, 0.3749, 0.3749], ["Se", "16e", 0.8692, 0.8692, 0.8692]], "relaxed_in": "r²SCAN", "starting_structure": "an ordered model of a disordered alloy, made by putting other elements into a structure from the Materials Project or the Crystallography Open Database and relaxing it with the learned potential PET-OMat"}, "ground_state": {"method": "r²SCAN", "program": "our DFT code", "energy_above_hull_meV_per_atom": 12, "magnetic_order": "none"}, "notes_on_the_results": {"notes": ["VASP then ran HSE06 on two of the defect's structures and on the perfect cell, with the atoms held. Those are the states that were stable in r²SCAN or might become so, and the hybrid hasn't tested any other charge. The valence-band top is the perfect cell's highest level, moved by r²SCAN's step from its k-point to the true top, and the gap of 2.2 eV is HSE06's by our DFT code.", "As the Fermi level rises through the gap, the defect's charge goes from +1 to 0. (+1/0) is shallow: no deeper state of its electron was found, and a hydrogen-like model with a calculated band mass of 0.13 free-electron masses binds it by roughly 0.02 eV. No negative state was found to be stable in the gap.", "Counting from the valence-band top, the study from r²SCAN's energies, in the same gap, has (+1/0) shallow, about 0.02 eV from the conduction-band bottom by a hydrogen-like model.", "At a charge of +1, it has 4 Se at 2.58 Å, where Cd had 4 Se at 2.60 Å."]}, "run_times": {"this_property": ["Our DFT code, r²SCAN single point (16 atoms, 3×3×3 k-mesh): 6 s on 4 vCPUs (AMD EPYC).", "Our DFT code, HSE06 single point (16 atoms, 3×3×3 k-mesh): 28 s on 16 vCPUs (AMD EPYC).", "Our DFT code, r²SCAN single point with band energies (16 atoms, 4×4×4 k-mesh, bands at 4 k-points): 8 s on 4 vCPUs (AMD EPYC).", "Our DFT code, r²SCAN DFPT Γ-point phonons, permittivity and Born charges with their ground state (16 atoms, 4×4×4 k-mesh, 4×4×4 k-mesh for the density and further k-points of its own for the field's response): 78 s on 16 vCPUs (AMD EPYC).", "pydefect, finite-size charge corrections, 13 runs: 2 to 3 s each on 4 vCPUs, summing to 28 s.", "Its runs, timed or not, include those on the perfect crystal, and the semilocal search for the defect's structures."]}}